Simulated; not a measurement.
{"formula": "MgSnGeO5", "space_group": "C2/c", "property": "effective masses", "method": {"name": "r²SCAN without spin–orbit coupling or phonons, as the bare bands' conductivity masses, averaged over each edge's carriers at 300 K", "program": "The DFT code and BoltzTraP2 26.3.1", "known_error": "In our tests against HSE06 with spin–orbit coupling, r²SCAN's mean masses were 8% off for the electrons of 12 semiconductors and 13% off for the holes of nine, which were mostly too light."}, "notes": ["A carrier's mass is the harmonic mean over directions.", "The distance to the next band is the least at one k-point, among the states within 0.1 eV of the edge.", "The remaining notes are on the crystal's structure and ground state.", "The gap in r²SCAN is typically 20 to 30% too narrow, by our tests."], "structure": {"cell": {"a": 6.518, "b": 8.742, "c": 7.263, "beta": 113.24}, "sites": [["Mg", "4e", 0, 0.3329, 0.25], ["Sn", "4a", 0, 0, 0], ["Ge", "4e", 0, 0.6787, 0.25], ["O", "4e", 0, 0.1021, 0.25], ["O", "8f", 0.1407, 0.2026, 0.644], ["O", "8f", 0.1679, 0.4517, 0.9278]], "relaxed_in": "r²SCAN", "starting_structure": "a calculated one from the Alexandria database"}, "values": {"electron_mass_mₑ": 0.32, "electron_masses_by_direction_mₑ": {"at 13° from the normal to the ab plane": 0.32, "across that direction": 0.33}, "electron_density_of_states_mass_mₑ": 0.32, "effective_density_of_conduction_states_at_300_K_per_cm3": 4.5e+18, "conduction_bottom_at": "Γ", "distance_to_the_next_conduction_band_eV": 3.28, "hole_mass_mₑ": 3.0, "hole_masses_by_direction_mₑ": {"at 6° from [101]": 1.7, "along b": 4.2, "along [10−1]": 5.6}, "hole_density_of_states_mass_mₑ": 3.4, "effective_density_of_valence_states_at_300_K_per_cm3": 1.6e+20, "valence_top_at": "Γ", "distance_to_the_next_valence_band_eV": 0.18}, "ground_state": {"method": "r²SCAN", "program": "dft", "energy_above_hull_meV_per_atom": 105, "magnetic_order": "none"}, "run_times": {"this_property": ["r²SCAN single point with band energies, 5 runs (16 atoms, 48 k-points): from 8 s (bands at 88 k-points) to 17 s (bands at 320 k-points) on 16 vCPUs, summing to 62 s.", "BoltzTraP2, band interpolation and Boltzmann transport (16 atoms, 3 bands, 482 irreducible k-points): 7 s on 4 vCPUs (AMD EPYC).", "Together these used 17 vCPU-minutes."]}}